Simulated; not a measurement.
{"formula": "Pb2Bi2Te4S", "space_group": "P-3m1", "property": "refractive index and optical absorption", "method": {"name": "r²SCAN with spin–orbit coupling, by independent particles, without excitons, local fields or phonons", "program": "dft"}, "notes": ["Optical spectrum by independent particles, in the DFT code with r²SCAN and spin–orbit coupling, on the structure that r²SCAN+rVV10 relaxed, without excitons, local fields or phonons. Each transition is smeared by 0.1 eV, which limits how well an onset is placed.", "The remaining notes are on the crystal's structure and ground state.", "The ground state's two gaps alone don't show whether spin–orbit coupling has inverted the bands.", "Without spin–orbit coupling, the gap in r²SCAN+rVV10 of a compound of Pb, Bi or Po can be far wider than the real one, as it is in PbTe and Bi₂Te₃.", "With spin–orbit coupling a gap in r²SCAN+rVV10 is usually too narrow, unless the bands are inverted, so it needn't be nearer the real one than the gap without."], "caution": "Some of these results are doubtful; see the notes after them.", "values": {"refractive_index_at_589_nm": null, "onset_of_direct_absorption_at_1_per_μm_eV": null}, "structure": {"cell": {"a": 4.394, "c": 17.651}, "sites": [["Pb", "2d", "1/3", "2/3", 0.0914], ["Bi", "2c", 0, 0, 0.3189], ["Te", "2d", "1/3", "2/3", 0.4154], ["Te", "2d", "1/3", "2/3", 0.797], ["S", "1a", 0, 0, 0]], "relaxed_in": "r²SCAN+rVV10", "starting_structure": "a calculated one, made by putting other elements into a structure from the Materials Project or the Crystallography Open Database and relaxing it with the learned potential PET-OMat"}, "ground_state": {"method": "r²SCAN+rVV10", "program": "dft", "energy_above_hull_meV_per_atom": 10, "magnetic_order": "none"}, "notes_on_the_results": {"notes": ["Since the spectrum couldn't be moved to HSE06's gap, none of the figures in these notes is given as a value.", "The coupling has inverted r²SCAN's bands, as their symmetry shows, so the gap has closed and opened again. A shift would move such a gap the wrong way. So the spectrum isn't moved to HSE06's gap. r²SCAN's least direct gap is 0.11 eV with the coupling and 0.82 without, and its band gap 0.08 and 0.82.", "Averaged over polarisations, absorption reaches 1 per μm (10⁴ cm⁻¹) at 0.18 eV, which is 0.10 eV above the band gap of 0.08 eV, and 10 per μm at 0.86 eV. At 589 nm (2.10 eV) it is 78 per μm.", "Some polarisation reaches 1 per μm at 0.14 eV, and at 0.57 eV all of them do, a spread of 0.44 eV. By axis, it is first reached at 0.14 eV across c and 0.57 eV along c.", "Up to 7 eV, the mean ε₂, smoothed by 0.1 eV, has a peak of 40 at 1.8 eV.", "With the ions held, the mean permittivity is 40.84 in the static limit, for a long-wave index of 6.39 and a birefringence of 1.484. At 589 nm the mean refractive index is 4.18 (4.17 across c and 4.19 along c), with a birefringence of 0.019. That photon's energy lies above the direct gap, so the index there is the real part of a complex one, and can change fast with the wavelength. The mean index doesn't rise from 656 nm to 486, where it is 4.64 and 3.28, so it has no Abbe number.", "Sunlight (AM1.5G) offers 69.0 mA/cm² above the band gap of 0.08 eV, of which a film 500 nm thick on a mirror, with no reflection at its front, absorbs 68.3. With only the radiative loss of a perfect absorber with that gap, the film's efficiency would be 0.1%.", "Without the coupling, by the same functional and shift, absorption would reach 1 per μm at 1.17 eV, which is 0.35 eV above its band gap of 0.82 eV; at 589 nm the absorption would be 76 per μm and the index 7.19; the film's efficiency would be 21.5%.", "Local fields would lower the index and the absorption most for light polarised perpendicular to its layers. With the coupling the unshifted direct gap is under 0.15 eV. In this sum one k-point at so narrow a gap stands for its whole cell of the mesh, or is missed, so the absorption near the edge and the permittivity can be out several times over."], "on_the_method": {"known_error": "Our tests don't cover a spectrum that fails its checks."}}, "run_times": {"this_property": ["r²SCAN single point, 2 runs (9 atoms): 4 s (36 k-points) and 13 s (225 k-points) on 4 vCPUs.", "r²SCAN single point with band energies, 2 runs (9 atoms, 98 k-points): 8 s (bands at 25 k-points) and 15 s (bands at 71 k-points) on 4 vCPUs (AMD EPYC 9R45).", "HSE06 single point with band energies (9 atoms, 72 k-points, bands at 4 k-points): 81 s on 16 vCPUs (AMD EPYC).", "r²SCAN+SOC single point with band energies (9 atoms, 72 k-points, with a search for the band edges over many further k-points): 23 s on 4 vCPUs (AMD EPYC 9R45).", "r²SCAN+SOC ground state and band symmetries (9 atoms, 72 k-points): 48 s on 16 vCPUs (AMD EPYC).", "r²SCAN+SOC single point with independent-particle optics (9 atoms, 144 k-points, 3,888-point k-mesh for the optics, 232 bands): 5.4 min on 16 vCPUs (AMD EPYC).", "r²SCAN single point with independent-particle optics (9 atoms, 144 k-points, 3,888-point k-mesh for the optics, 116 bands): 30 s on 16 vCPUs (AMD EPYC).", "r²SCAN single point with independent-particle optics (9 atoms, 144 k-points, 116 bands, k·p interpolation between the k-points): 29 s on 4 vCPUs (AMD EPYC).", "Together these used 2.2 vCPU-hours."]}}